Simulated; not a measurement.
{"series": "Al(CH3)3Cl* → Al(CH3)3* + Cl* on Al₃Ta(110)", "what_changes": "the layer that covers the face", "about": "These values are gathered from the members' own records, and the series may have further members that aren't given here. A pair of members is compared in the methods that have both. The methods disagree on it if two put it in opposite orders, each by more than any stated margin, and it's otherwise too close to tell if one is within that margin. Signs are counted likewise. A percentage is null where the mean size is within the margin. Agreement between methods doesn't show that they're right.", "quantities": [{"quantity": "the top above the reactants, in eV", "methods_and_checks": ["Plane-wave PAW DFT. rev-vdW-DF2 made the structures and vibrations, from starts that learned potentials proposed, and r²SCAN+rVV10, optB88-vdW and RPBE are single points on those structures. optB88-vdW is close kin to rev-vdW-DF2, so their agreement shows little. RPBE has no dispersion, so it binds large fragments too weakly, to the slab and to each other. A star marks what is adsorbed. Energies are electronic, with no zero-point energy unless they say so. PET-MAD ran with D3 dispersion. A covered cell keeps its whole layer, and no barrier to getting through that is counted. Against 15 barriers of small molecules on Ru, Rh, Ir and NiAl, derived from measurements (three are those of functionals that match molecular beams, one of them RPBE), the mean absolute error was 0.41 eV (46% of the mean size) in rev-vdW-DF2, 0.50 (55%) in r²SCAN+rVV10, 0.35 (39%) in optB88-vdW and 0.16 (18%) in RPBE. On average rev-vdW-DF2 put the 7 from the gas 0.56 eV (77%) too low, the 5 splittings on the surface 0.29 eV (31%) too low and the 3 recombinations 0.28 eV (22%) too high. In rev-vdW-DF2, 29 differences between them of over 0.2 eV (0.87 on average) were 58% off, and 86% had the right sign. So rev-vdW-DF2 missed our pass mark (0.2 eV and 25%, with differences under 50% off and 85% right in sign). RPBE met it. Trends between faces are barely tested. No measured case had a halogen, a precursor or a large ligand, or was on Mo or a silicide. That check is of clean faces. Among spectators only two values were checked, water's binding among O on Ru and CO's barrier to burning among O on Rh (with 0.44 of a layer, against the measured 0.5), and the mean absolute error was 0.18 eV (20% of the mean size) in rev-vdW-DF2, 0.33 (37%) in r²SCAN+rVV10, 0.18 (21%) in optB88-vdW and 0.27 (30%) in RPBE. These are too few for a pass."], "members": [{"member": "none", "note": "On the lowest proposed path DFT couldn't converge this step's saddle, so the barrier is only an estimate, which may be too high or too low.", "rev-vdW-DF2": 0.35, "r²SCAN+rVV10": 0.4, "optB88-vdW": 0.36, "RPBE": 0.25}, {"member": "C*, 12 in the cell, or 8.6 a nm²", "note": "Its own record lists doubts. ", "rev-vdW-DF2": 0.45, "r²SCAN+rVV10": 0.56, "optB88-vdW": 0.4, "RPBE": 0.33}], "agreement": {"margin": 0.05, "all methods but RPBE": {"on_each_member's_sign": {"agree": 2, "disagree": 0}, "on_each_pair's_order": {"agree": 0, "disagree": 0, "too_close_to_tell": 1}}, "all methods": {"on_each_member's_sign": {"agree": 2, "disagree": 0}, "on_each_pair's_order": {"agree": 0, "disagree": 0, "too_close_to_tell": 1}}, "r²SCAN+rVV10 against rev-vdW-DF2": {"on_each_member's_sign": {"agree": 2, "disagree": 0}, "on_each_pair's_order": {"agree": 1, "disagree": 0}, "mean_difference": 0.08, "mean_absolute_difference_as_percent_of_the_mean_size": 20.0, "mean_absolute_difference_in_changes_between_members_as_percent_of_their_mean_size": 60.0}, "optB88-vdW against rev-vdW-DF2": {"on_each_member's_sign": {"agree": 2, "disagree": 0}, "on_each_pair's_order": {"agree": 0, "disagree": 0, "too_close_to_tell": 1}, "mean_difference": -0.02, "mean_absolute_difference_as_percent_of_the_mean_size": 7.5, "mean_absolute_difference_in_changes_between_members_as_percent_of_their_mean_size": 60.0}, "RPBE against rev-vdW-DF2": {"on_each_member's_sign": {"agree": 2, "disagree": 0}, "on_each_pair's_order": {"agree": 1, "disagree": 0}, "mean_difference": -0.11, "mean_absolute_difference_as_percent_of_the_mean_size": 27.5, "mean_absolute_difference_in_changes_between_members_as_percent_of_their_mean_size": 20.0}}}]}